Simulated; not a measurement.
{"material": "amorphous SiO₂/largely crystalline HfO₂ with an oxide layer of 50% Ce and 50% Sc", "family": "dipole layers between amorphous silica and largely crystalline hafnia", "design": {"dopant": "Sc", "codopant": "Ce", "share": 50}, "added_cations_1e14_per_cm2": {"Ce": 3.63, "Sc": 3.63}, "method": "Learned potentials made this structure. NEP89 quenched the two films, and PET-MAD relaxed them, and then, with every mass set to 25 u, melted the middle of the stack at 5000 K, held it at 3200 K for 4.5 ps, cooled it to 1400 K in 9 ps and then to 100 K, and relaxed it. r²SCAN at 500 eV (PAW, Γ point, dipole correction) then relaxed it for up to 12 steps, towards 0.12 eV/Å. Atoms tagged 0 stayed where the potentials put them, and those tagged 2 moved as one body. The undoped stacks' and crystalline oxides' values were calculated beforehand in the DFT code, with the same PAW files. A threshold shift is the vacuum step of a blank, which is the same stack with a layer of HfO₂, less this stack's.", "check_against_measurements": "This method missed its check: for six elements, differences between mean shifts were 0.32 V off, where 0.25 was allowed and predicting no change gives 0.44. That supports a large change's direction, and not its size. The other quantities are unchecked. No measured shift was compared for Ce. Measured with Sc alone, in other stacks: −0.05 V for a whole film of its oxide, with fixed charge taken out (Adachi et al., ECS Transactions 11(4), 157, 2007).", "limits": "There is no silicon channel, gate metal or fixed charge, and the layer was put at the interface by hand. The potentials have no explicit long-range electrostatics. PET-MAD's energies favour large dipoles more than r²SCAN's do, so it probably exaggerates differences between layers. The slab's free faces can set its gap. The melt's height is fixed by an assumed volume for each oxide, which the added thickness mostly repeats.", "note": "This is one small glass. Its step scatters from glass to glass by 0.6 to 1.2 V, depending on the layer, so only the mean of many is a prediction. A state's shares are as the DFT code divides it among the atoms, and another division would give other shares.", "zero_of_the_shifts": "The blank only adds HfO₂ to HfO₂, which should shift nothing, yet its vacuum step lies 0.26 ± 0.05 V from that of the stack with no layer, for an unknown cause. So the zero of these shifts is unsure by about that much, and those from the blank were mostly more negative than the measured ones.", "threshold_shift_of_all_cells_V": {"mean": -0.417, "standard_error": 0.062, "cells": 126, "mean_from_the_stack_with_no_layer": -0.152}, "r2SCAN": {"vacuum_step_hafnia_less_silica_eV": -1.832, "slab_gap_eV": 1.615, "highest_filled_state_shares": {"O": 0.93, "Si": 0.01, "Hf": 0.02, "Ce": 0.04, "Sc": 0.01}, "lowest_empty_state_shares": {"O": 0.04, "Si": 0.0, "Hf": 0.0, "Ce": 0.96, "Sc": 0.0}, "threshold_shift_V": 0.21, "largest_force_left_eV_per_angstrom": 0.111, "dopants": {"Ce": {"effective_coordination_number": 4.82, "oxygen_bond_angstrom": 2.232, "share_of_its_oxygens_on_Si": 0.33, "share_of_its_oxygens_on_Hf": 0.56}, "Sc": {"effective_coordination_number": 5.12, "oxygen_bond_angstrom": 2.071, "share_of_its_oxygens_on_Si": 0.38, "share_of_its_oxygens_on_Hf": 0.67}}, "Si_O_Si_bridges": 41, "oxygens_on_one_Si": 14, "O_O_bonds": 0}, "structure_from_the_learned_potentials": {"cell_angstrom": [10.5, 10.5, 29.0], "elements": "O Si O Si O O O Si Si Si Si O O O O O O O Si O O O O O O O O Si Si O O O Si Si Si Si O O O O O Si O Si Si O O Si O O O Si Si Si O O Si O O O O O O O O O O Si Si O O Si O O O O Hf O Hf O Hf O O O O O O O Hf O O O O Hf O Hf Hf Hf Hf Hf O O O O O O O O Hf Hf O O O O O O O O Hf Hf O O Hf O Hf O O Hf O Hf O Hf O O Hf O Hf O Hf Hf O Hf O O O O O O Ce O Ce O Sc Sc O O O O Ce O O Ce Sc Sc O O", "tags": "1110001101110111100011001101110100101100111100011110000000010000010000011221121111111212211212212211222212111121112221121222222221121121221211221111111111111111111111", "positions_angstrom": [[9.608, 5.379, 9.704], [1.355, 0.57, 15.293], [6.615, 2.775, 9.662], [8.991, 2.382, 6.292], [5.299, 9.043, 7.191], [9.316, 6.219, 5.206], [1.368, 0.105, 13.739], [8.466, 0.556, 11.569], [4.609, 7.704, 7.774], [1.868, 3.286, 10.92], [6.905, 4.043, 10.637], [1.908, 9.954, 10.029], [9.418, 9.768, 7.553], [10.027, 0.23, 11.821], [6.97, 7.855, 14.408], [2.63, 4.135, 12.062], [4.053, 5.382, 9.585], [3.86, 3.095, 8.079], [1.38, 1.75, 6.651], [6.755, 5.609, 5.198], [10.441, 1.278, 15.604], [4.613, 7.828, 9.382], [10.026, 8.776, 5.205], [5.055, 3.831, 5.939], [7.947, 1.553, 12.739], [8.47, 1.049, 10.032], [8.08, 2.36, 7.646], [3.797, 6.815, 10.359], [9.806, 4.605, 11.151], [5.19, 0.603, 17.752], [10.437, 7.407, 7.403], [8.305, 4.022, 11.529], [5.292, 5.45, 5.872], [2.692, 6.386, 6.223], [2.561, 0.775, 9.371], [8.342, 5.941, 8.832], [5.852, 3.822, 11.847], [7.041, 5.38, 9.705], [0.071, 2.704, 6.564], [8.96, 0.892, 5.587], [1.879, 4.072, 9.503], [0.189, 9.816, 12.963], [0.252, 3.269, 11.172], [1.263, 8.584, 10.564], [9.948, 10.167, 6.055], [8.339, 5.241, 7.391], [8.464, 3.611, 5.373], [7.447, 1.604, 8.922], [0.886, 8.582, 12.149], [2.231, 7.308, 10.322], [2.657, 1.431, 15.623], [4.161, 2.634, 6.557], [5.199, 0.071, 7.706], [8.218, 5.172, 5.772], [0.951, 0.298, 6.052], [2.693, 2.35, 5.885], [10.4, 7.28, 5.773], [2.547, 5.174, 7.316], [3.906, 0.121, 8.684], [10.352, 8.49, 9.791], [8.208, 7.57, 8.672], [5.4, 6.366, 7.239], [3.919, 6.022, 5.188], [6.625, 0.3, 8.413], [1.715, 1.569, 8.214], [2.601, 1.841, 10.614], [4.995, 1.237, 6.58], [9.597, 8.398, 8.403], [3.162, 4.442, 8.644], [3.12, 7.67, 7.117], [1.366, 6.71, 5.371], [6.43, 6.446, 15.027], [5.103, 2.865, 20.061], [1.846, 9.773, 23.807], [1.847, 6.275, 23.812], [0.288, 6.29, 20.153], [4.327, 4.724, 19.59], [1.844, 2.772, 23.808], [6.903, 9.844, 18.212], [9.01, 3.406, 17.822], [4.376, 1.066, 19.577], [2.887, 4.529, 18.191], [10.255, 6.817, 15.266], [5.593, 6.341, 20.148], [7.711, 10.38, 16.283], [4.251, 4.525, 21.798], [5.322, 9.83, 20.119], [9.501, 4.53, 21.797], [2.997, 8.024, 23.383], [2.512, 6.549, 16.592], [4.709, 9.7, 15.247], [9.504, 8.023, 21.798], [2.88, 8.456, 18.412], [2.994, 1.023, 23.38], [6.772, 1.026, 21.994], [1.713, 6.46, 18.429], [0.411, 9.773, 22.278], [5.662, 6.274, 22.282], [4.36, 7.978, 19.688], [9.375, 7.942, 19.617], [9.498, 1.029, 21.795], [1.526, 4.525, 21.993], [9.537, 9.777, 23.746], [9.535, 2.777, 23.748], [0.214, 9.73, 20.16], [9.539, 6.275, 23.754], [5.84, 1.486, 14.288], [4.76, 3.159, 16.209], [3.363, 8.252, 15.754], [9.7, 4.526, 19.45], [6.776, 4.526, 21.992], [3.34, 4.962, 14.463], [0.553, 4.318, 14.806], [0.227, 5.204, 17.863], [4.247, 1.024, 21.798], [7.098, 6.274, 23.811], [4.288, 9.776, 23.756], [8.332, 6.083, 19.406], [8.808, 1.633, 16.726], [8.243, 1.025, 23.38], [8.184, 2.972, 15.293], [4.288, 6.272, 23.751], [8.247, 8.024, 23.382], [1.531, 8.024, 21.992], [2.994, 4.522, 23.382], [7.095, 2.777, 23.809], [6.778, 8.023, 21.994], [5.658, 2.776, 22.282], [7.097, 9.773, 23.808], [9.351, 0.859, 19.733], [0.275, 8.024, 18.124], [5.659, 9.774, 22.283], [10.341, 2.706, 20.138], [2.567, 0.844, 19.09], [0.408, 2.775, 22.279], [2.537, 7.751, 14.147], [8.245, 4.525, 23.381], [1.522, 1.024, 21.991], [4.592, 1.252, 15.872], [0.41, 6.276, 22.282], [3.074, 6.367, 19.927], [3.938, 4.919, 16.405], [4.253, 8.03, 21.801], [4.285, 2.774, 23.75], [8.128, 9.608, 19.883], [4.966, 6.75, 15.75], [6.234, 5.143, 14.074], [8.202, 8.207, 17.833], [1.448, 5.922, 13.689], [10.155, 0.464, 17.953], [6.859, 9.957, 13.931], [10.376, 5.642, 12.238], [6.817, 6.494, 18.139], [4.429, 4.91, 12.763], [7.47, 9.79, 11.903], [9.52, 9.398, 14.032], [5.659, 8.166, 18.157], [1.547, 9.649, 16.203], [9.611, 8.56, 16.064], [4.279, 6.638, 11.864], [5.38, 5.128, 17.928], [9.5, 4.751, 15.974], [7.03, 3.051, 13.627], [1.399, 9.914, 18.397], [7.516, 6.064, 16.221], [7.743, 1.236, 18.566]]}, "structure_after_r2SCAN": {"cell_angstrom": [10.5, 10.5, 29.0], "elements": "O Si O Si O O O Si Si Si Si O O O O O O O Si O O O O O O O O Si Si O O O Si Si Si Si O O O O O Si O Si Si O O Si O O O Si Si Si O O Si O O O O O O O O O O Si Si O O Si O O O O Hf O Hf O Hf O O O O O O O Hf O O O O Hf O Hf Hf Hf Hf Hf O O O O O O O O Hf Hf O O O O O O O O Hf Hf O O Hf O Hf O O Hf O Hf O Hf O O Hf O Hf O Hf Hf O Hf O O O O O O Ce O Ce O Sc Sc O O O O Ce O O Ce Sc Sc O O", "tags": "1110001101110111100011001101110100101100111100011110000000010000010000011221121111111212211212212211222212111121112221121222222221121121221211221111111111111111111111", "positions_angstrom": [[9.619, 5.388, 9.698], [1.537, 0.719, 15.164], [6.673, 2.741, 9.698], [8.991, 2.382, 6.292], [5.299, 9.043, 7.191], [9.316, 6.219, 5.206], [1.541, 0.216, 13.619], [8.61, 0.588, 11.497], [4.609, 7.704, 7.774], [1.899, 3.301, 10.932], [6.957, 4.035, 10.627], [1.925, 9.941, 9.998], [9.418, 9.768, 7.553], [10.184, 0.308, 11.724], [7.171, 7.976, 14.33], [2.702, 4.161, 12.039], [4.066, 5.373, 9.588], [3.86, 3.095, 8.079], [1.38, 1.75, 6.651], [6.755, 5.609, 5.198], [10.612, 1.407, 15.465], [4.614, 7.828, 9.385], [10.026, 8.776, 5.205], [5.055, 3.831, 5.939], [8.072, 1.578, 12.662], [8.573, 1.043, 9.954], [8.08, 2.36, 7.646], [3.796, 6.807, 10.342], [9.853, 4.659, 11.157], [5.384, 0.798, 17.65], [10.437, 7.407, 7.403], [8.346, 4.067, 11.552], [5.292, 5.45, 5.872], [2.692, 6.386, 6.223], [2.565, 0.782, 9.365], [8.342, 5.941, 8.832], [5.914, 3.813, 11.84], [7.048, 5.368, 9.7], [0.071, 2.704, 6.564], [8.96, 0.892, 5.587], [1.882, 4.074, 9.508], [0.344, 9.921, 12.884], [0.286, 3.316, 11.22], [1.282, 8.577, 10.524], [9.948, 10.167, 6.055], [8.339, 5.241, 7.391], [8.464, 3.611, 5.373], [7.478, 1.583, 8.908], [0.972, 8.611, 12.131], [2.222, 7.274, 10.306], [2.833, 1.6, 15.466], [4.161, 2.634, 6.557], [5.199, 0.071, 7.706], [8.218, 5.172, 5.772], [0.951, 0.298, 6.052], [2.693, 2.35, 5.885], [10.4, 7.28, 5.773], [2.547, 5.174, 7.316], [3.906, 0.121, 8.684], [10.353, 8.48, 9.795], [8.208, 7.57, 8.672], [5.4, 6.366, 7.239], [3.919, 6.022, 5.188], [6.625, 0.3, 8.413], [1.715, 1.569, 8.214], [2.604, 1.841, 10.618], [4.995, 1.237, 6.58], [9.597, 8.398, 8.403], [3.162, 4.442, 8.644], [3.12, 7.67, 7.117], [1.366, 6.71, 5.371], [6.602, 6.573, 14.926], [5.298, 3.07, 19.959], [2.009, 9.979, 23.696], [2.01, 6.481, 23.7], [0.463, 6.49, 20.041], [4.503, 4.918, 19.488], [2.007, 2.978, 23.696], [7.086, 10.035, 18.101], [9.19, 3.589, 17.705], [4.578, 1.271, 19.476], [3.062, 4.69, 18.108], [10.429, 7.041, 15.157], [5.773, 6.552, 20.027], [7.923, 10.54, 16.173], [4.414, 4.731, 21.686], [5.505, 10.026, 20.007], [9.664, 4.737, 21.685], [3.16, 8.23, 23.271], [2.69, 6.721, 16.51], [4.933, 9.855, 15.188], [9.668, 8.229, 21.687], [3.064, 8.649, 18.28], [3.156, 1.229, 23.268], [6.935, 1.232, 21.883], [1.888, 6.652, 18.334], [0.574, 9.979, 22.166], [5.825, 6.481, 22.17], [4.535, 8.183, 19.574], [9.554, 8.128, 19.512], [9.661, 1.236, 21.684], [1.689, 4.731, 21.882], [9.7, 9.983, 23.634], [9.698, 2.984, 23.636], [0.394, 9.928, 20.045], [9.702, 6.481, 23.642], [6.03, 1.629, 14.24], [4.935, 3.331, 16.09], [3.56, 8.416, 15.717], [9.875, 4.71, 19.33], [6.939, 4.732, 21.88], [3.453, 5.139, 14.394], [0.741, 4.548, 14.746], [0.415, 5.382, 17.756], [4.41, 1.23, 21.686], [7.261, 6.48, 23.699], [4.451, 9.982, 23.644], [8.515, 6.263, 19.279], [8.995, 1.813, 16.6], [8.406, 1.231, 23.268], [8.413, 3.15, 15.164], [4.451, 6.478, 23.639], [8.41, 8.23, 23.27], [1.694, 8.23, 21.88], [3.157, 4.728, 23.27], [7.258, 2.983, 23.697], [6.941, 8.229, 21.882], [5.821, 2.982, 22.17], [7.26, 9.98, 23.697], [9.534, 1.052, 19.618], [0.452, 8.219, 18.011], [5.822, 9.98, 22.171], [10.516, 2.9, 20.029], [2.778, 1.006, 19.004], [0.571, 2.981, 22.167], [2.736, 7.956, 14.107], [8.408, 4.731, 23.27], [1.685, 1.23, 21.879], [4.759, 1.425, 15.784], [0.573, 6.482, 22.17], [3.257, 6.57, 19.818], [4.095, 5.08, 16.317], [4.416, 8.236, 21.689], [4.448, 2.98, 23.638], [8.31, 9.796, 19.763], [5.147, 6.898, 15.652], [6.4, 5.271, 13.978], [8.377, 8.38, 17.725], [1.604, 6.143, 13.563], [10.345, 0.662, 17.836], [6.945, 10.074, 13.828], [10.422, 5.722, 12.217], [6.976, 6.676, 18.04], [4.511, 4.928, 12.722], [7.652, 9.802, 11.843], [9.677, 9.548, 13.962], [5.829, 8.362, 18.036], [1.736, 9.83, 16.106], [9.774, 8.761, 15.986], [4.26, 6.668, 11.859], [5.545, 5.306, 17.822], [9.668, 4.949, 15.88], [7.213, 3.159, 13.534], [1.58, 10.115, 18.286], [7.68, 6.197, 16.13], [7.925, 1.426, 18.45]]}, "run_times": ["melt and quench of 2 cells with the learned potential PET-MAD, 64 runs (166 atoms): 2,159 to 4,455 s each on 4 vCPUs (AMD EPYC, Intel Xeon).", "r²SCAN relaxation, 127 runs (166 atoms): 387 to 5,953 s each on 16 vCPUs (AMD EPYC, Intel Xeon).", "HSE06 single point, 4 runs (166 atoms): 468 to 1,099 s each on 16 vCPUs (AMD EPYC, Intel Xeon)."]}